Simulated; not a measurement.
{"formula": "K2NaAlH6", "space_group": "Fm-3m", "property": "refractive index and optical absorption", "method": {"name": "r²SCAN by independent particles, moved to HSE06's gap, without excitons, local fields, phonons or spin–orbit coupling", "program": "dft", "known_error": "In our tests on 54 crystals with direct gaps over 1.2 eV, it missed the refractive index measured below the gap by 3% on average, while Abbe numbers were about a quarter too high, and absorption near the edge was often only half the measured."}, "notes": ["The onsets share the error of HSE06's gap. In our tests on 150 semiconductors to which it gave 1 to 4 eV, HSE06 missed the measured gap by 0.3 eV on average, and was up to about 1 eV too narrow in ionic ones.", "The remaining notes are on the crystal's structure and ground state.", "The gap in r²SCAN is typically 20 to 30% too narrow, by our tests."], "values": {"refractive_index_at_long_wavelengths": 1.73, "electronic_permittivity": 2.98, "refractive_index_at_589_nm": 1.76, "abbe_number": 27, "onset_of_direct_absorption_at_1_per_μm_eV": 5.2, "onset_above_band_gap_eV": 1.71, "onset_of_direct_absorption_at_10_per_μm_eV": 6.09, "direct_absorption_at_589_nm_per_μm": 0, "efficiency_of_an_ideal_solar_cell_0.5_μm_thick_by_direct_absorption_percent": 0.0}, "structure": {"cell": {"a": 8.043}, "sites": [["K", "8c", 0.25, 0.25, 0.25], ["Na", "4a", 0, 0, 0], ["Al", "4b", 0.5, 0.5, 0.5], ["H", "24e", 0.2807, 0, 0]], "relaxed_in": "r²SCAN", "starting_structure": "a calculated one from the Materials Project"}, "ground_state": {"method": "r²SCAN", "program": "dft", "energy_above_hull_meV_per_atom": 0, "magnetic_order": "none"}, "notes_on_the_results": {"notes": ["Every transition is moved up by 0.48 eV, which makes the least direct gap 3.94 eV, as in HSE06. The band gap in HSE06 is 3.49 eV, and without phonons nothing is absorbed between the two.", "The transition across r²SCAN's least direct gap, at Γ, is forbidden or nearly so: its Kane energy 2|p|²/m is under 0.01 eV. The first transition at that point whose mean Kane energy is 1 eV or more lies 2.13 eV higher.", "Direct absorption that is under 1 per μm, but can still matter in a thick piece, begins at the least direct gap of 3.94 eV.", "Up to 11 eV, the mean ε₂, smoothed by 0.1 eV, has peaks of 8.2 at 6.9 eV and 1.9 at 10.3 eV."]}, "run_times": {"this_property": ["HSE06 single point (10 atoms, 4×4×4 k-mesh): 4 s on 16 vCPUs (AMD EPYC).", "r²SCAN single point with independent-particle optics (10 atoms, 5×5×5 k-mesh, 48 bands, k·p interpolation between the k-points): 10 s on 4 vCPUs (AMD EPYC).", "r²SCAN single point with independent-particle optics (10 atoms, 5×5×5 k-mesh, 1 k-point for the optics, 16 empty bands): 4 s on 4 vCPUs (AMD EPYC).", "Together these used 2.0 vCPU-minutes."]}}